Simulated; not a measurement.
{"formula": "Cu2ZnSnS4", "space_group": "Pmn2_1", "property": "self-trapping of a carrier as a small polaron", "of": {"carrier": "electron"}, "method": {"name": "r²SCAN supercell at one k-point, searched from several distortions in PBEsol, with the carrier's self-interaction avoided by taking its energy from an orbital of the distorted, neutral cell and its forces from a run with a twentieth of it, and corrected for the cell's size", "program": "VASP 6.6.1, with our DFT code for the permittivities, and pydefect 0.10.1 for the correction", "known_error": "In 34 cases in oxides and halides, of which only three were free holes, it agreed with measurement on whether a carrier traps itself."}, "notes": ["A starting distortion around a single atom was calculated for Sn and Cu, and for no other element.", "Only a few of the crystal's bonds and sites were distorted, so a trap elsewhere isn't ruled out.", "The values leave out spin–orbit coupling.", "The remaining notes are on the crystal's structure and ground state.", "A real form can lie above another if it is made at high pressure or temperature. DFT can also misrank two forms, as r²SCAN puts rutile above anatase, and hcp Co above bcc.", "r²SCAN puts Cu's and Ag's filled d levels too high, so such a compound's gap is typically 0.6 to 1.1 eV too narrow, and can close."], "caution": "The crystal's structure or ground state is in some doubt; see the notes after the results.", "values": {"trapping_energy_eV": 0.0}, "structure": {"cell": {"a": 7.607, "b": 6.615, "c": 6.304}, "sites": [["Cu", "4b", 0.2508, 0.1683, 0], ["Zn", "2a", 0, 0.3341, 0.4953], ["Sn", "2a", 0, 0.664, 0.9957], ["S", "2a", 0, 0.3177, 0.867], ["S", "2a", 0, 0.671, 0.383], ["S", "4b", 0.2432, 0.1554, 0.3628]], "relaxed_in": "r²SCAN", "starting_structure": "a calculated one from the Materials Project"}, "ground_state": {"method": "r²SCAN", "program": "our DFT code", "energy_above_hull_meV_per_atom": 10, "magnetic_order": "none"}, "notes_on_the_results": {"notes": ["The supercell has 64 atoms, and its images lie 11.9 Å apart. In that cell, at one mean-value k-point, away from Γ, VASP relaxed two starting distortions with PBEsol, in which none bound the electron, and then the likeliest of them with r²SCAN. In r²SCAN, at that k-point, the undistorted cell's lowest empty orbital is 48% on S, 33% on Sn, 14% on Cu and 6% on Zn, counting only what lies within spheres about the atoms, which would miss much of it if it is s-like.", "No self-trapped electron was found. Held on and around one Sn (one with 4 S neighbours), it costs 0.40 eV more than a free electron at the conduction-band bottom, and is on the verge of spreading out. So the trapping energy is given as 0. A large polaron, wider than the cell, isn't ruled out.", "The remaining notes are on the crystal's structure and ground state.", "Another structure of this formula, a measured one (COD 4328658) in space group I-4, lies 8 meV per atom below the crystal."]}, "run_times": {"this_property": ["Our DFT code, r²SCAN single point (16 atoms, 36 k-points): 27 s on 4 vCPUs (Intel Xeon).", "Our DFT code, r²SCAN DFPT permittivity and Born charges with their ground state (16 atoms, 36 k-points): 5.3 min on 16 vCPUs (AMD EPYC).", "Our DFT code, r²SCAN DFPT Γ-point phonons with their ground state (16 atoms, 36 k-points): 75 min on 16 vCPUs (AMD EPYC).", "pydefect, finite-size charge corrections, 2 runs: 3 s each on 4 vCPUs (AMD EPYC)."]}}